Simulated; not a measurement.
{"formula": "C20H40CuN6O6", "space_group": "P-1", "property": "Bader charges", "method": {"name": "r²SCAN+rVV10, with Bader's analysis of the density", "program": "our DFT code", "known_error": "In our tests on over 100 crystals, our DFT code's and VASP's mean charges of an element differed by 0.01 e in the median, and by about 0.3 e at most, in perchlorates, where our DFT code's match a calculation with all the electrons."}, "notes": ["Sites are numbered by element in the order of the structure's list, and are given only where an element's atoms differ by 0.05 e or more.", "A Bader charge is not an oxidation state: in a salt it's usually smaller, and in an alloy it also counts how the atoms share the space.", "Our own script averages the atoms' charges, and gives any maximum of the density on a bond between two like atoms of a non-metal or metalloid to those atoms.", "The remaining notes are on the crystal's structure and ground state.", "r²SCAN binds monovalent Cu in oxides too weakly against divalent Cu and the metal, by about 0.1 eV for each Cu atom in our test against measurement. So it makes Cu₂O unstable against CuO and Cu, though the real one is stable.", "Without a U, the gap in r²SCAN+rVV10 of a compound with moments on an open d shell can be several times too narrow.", "r²SCAN+rVV10 can choose the wrong magnetic order, or give one to a crystal that really has none."], "caution": "The crystal's structure or ground state is in some doubt; see the notes after the results.", "structure": {"cell": {"a": 8.209, "b": 8.567, "c": 9.06, "alpha": 67.94, "beta": 69.28, "gamma": 75.88}, "sites": [["N", "2i", 0.0579, 0.0234, 0.7578], ["N", "2i", 0.1863, 0.7912, 0.0091], ["N", "2i", 0.3352, 0.1614, 0.0077], ["H", "2i", 0.0419, 0.0318, 0.2393], ["H", "2i", 0.0243, 0.4317, 0.3047], ["H", "2i", 0.0986, 0.4603, 0.0912], ["H", "2i", 0.0807, 0.3991, 0.8312], ["H", "2i", 0.0868, 0.198, 0.5151], ["H", "2i", 0.1104, 0.6914, 0.8688], ["H", "2i", 0.1383, 0.5884, 0.4198], ["H", "2i", 0.1541, 0.257, 0.6492], ["H", "2i", 0.1587, 0.8288, 0.5533], ["H", "2i", 0.2287, 0.7772, 0.2925], ["H", "2i", 0.2746, 1.0063, 0.4448], ["H", "2i", 0.2941, 0.8422, 0.9945], ["H", "2i", 0.3035, 0.5683, 0.1521], ["H", "2i", 0.3294, 0.9819, 0.7084], ["H", "2i", 0.3306, 0.5336, 0.6593], ["H", "2i", 0.3841, 0.5076, 0.9204], ["H", "2i", 0.4445, 0.4831, 0.369], ["H", "2i", 0.4704, 0.7534, 0.3922], ["H", "2i", 0.4545, 0.1695, 0.4925], ["H", "2i", 0.4992, 0.686, 0.8186], ["Cu", "1a", 0, 0, 0], ["C", "2i", 0.0454, 0.5282, 0.182], ["C", "2i", 0.0528, 0.1989, 0.6433], ["C", "2i", 0.1281, 0.7016, 0.3127], ["C", "2i", 0.1728, 0.6417, 0.1625], ["C", "2i", 0.2223, 0.7491, 0.8552], ["C", "2i", 0.2272, 0.9165, 0.7133], ["C", "2i", 0.2673, 0.8868, 0.5475], ["C", "2i", 0.392, 0.6292, 0.8202], ["C", "2i", 0.4318, 0.6006, 0.6538], ["C", "2i", 0.4392, 0.7695, 0.5138], ["O", "2i", 0.2627, 0.1369, 0.1606], ["O", "2i", 0.2519, 0.1517, 0.9188], ["O", "2i", 0.4884, 0.1973, 0.9418]], "relaxed_in": "r²SCAN+rVV10", "starting_structure": "a measured one from the Crystallography Open Database"}, "values": {"mean_charges_e": {"N": -0.44, "H": 0.06, "Cu": 1.06, "C": 0.13, "O": -0.59}, "charges_of_unlike_sites_e": {"N1": -1.11, "N2": -1.09, "N3": 0.88, "H1": 0.44, "H2": 0.0, "H3": 0.02, "H4": 0.05, "H5": 0.01, "H6": 0.02, "H7": 0.0, "H8": 0.04, "H9": -0.02, "H10": 0.05, "H11": 0.04, "H12": 0.44, "H13": 0.03, "H14": 0.04, "H15": -0.01, "H16": 0.02, "H17": 0.0, "H18": 0.04, "H19": -0.02, "H20": 0.02, "C1": -0.04, "C2": 0.33, "C3": 0.01, "C4": 0.35, "C5": 0.33, "C6": 0.33, "C7": 0.0, "C8": -0.01, "C9": 0.03, "C10": 0.02}, "mean_basin_volumes_Å3": {"N": 8.3, "H": 5.9, "Cu": 10.0, "C": 7.6, "O": 15.8}}, "ground_state": {"method": "r²SCAN+rVV10", "program": "our DFT code", "energy_above_hull_meV_per_atom": 215, "magnetic_order": "ferromagnetic", "kind_of_order_is_decided_in_this_method": false}, "notes_on_the_results": {"notes": ["The remaining notes are on the crystal's structure and ground state.", "The magnetic order is undecided, since the lowest states are too close to rank with confidence. The spins lie 8.2 Å or more apart and hardly couple, so they would be paramagnetic at all but the lowest temperatures."]}, "run_times": {"this_property": ["Our DFT code, r²SCAN+rVV10 single point with Bader charges (73 atoms, 80 k-points, spin-polarised): 1.9 min on 16 vCPUs (AMD EPYC)."]}}